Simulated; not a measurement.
{"formula": "MgO", "crystal": "MgO", "space_group": "Fm-3m", "property": "how much a point defect lowers the lattice thermal conductivity", "of": {"defect": "H between the atoms", "charge": -1, "unpaired_electrons": 0, "masses_amu": {"H": 1.0}, "1e20_per_cm3_as_percent_of_the_atoms": 0.092}, "series": ["Defects between the atoms in MgO, at a charge of −1, as scatterers of heat", "H between the atoms in MgO, at each charge, as a scatterer of heat", "H between the atoms in different crystals, at a charge of −1, as a scatterer of heat"], "method": {"programs": "VASP 6.6.1 for the forces, phono3py 4.13 for three-phonon scattering and the Boltzmann equation, FourPhonon 1.3 for four-phonon scattering, and our own scripts for the sum over the three lowest branches, isotope scattering (by Tamura's formula), relaxations, force constants and T-matrix", "steps": ["The defect's spin and starting structure were taken from a separate search of ours in VASP, among several structures. By that search's energies in r²SCAN, set against HSE06's band edges, this is its stable charge for Fermi levels from 4.82 to 6.54 eV above the valence-band top, in a gap of 6.54 eV.", "It was relaxed in r²SCAN in supercells of 64 and 216 sites, and from r²SCAN's structure in HSE06 and in PBEsol in 64, each at that method's own lattice constants, in a uniform background charge. Since one k-point can distort a defect in the small supercell, r²SCAN relaxed it there with 4 symmetric ones, and the force that one alone then leaves was taken out of the other two methods' relaxations. Its distances and stretching constants are given for the large supercell in r²SCAN, and for the small one in the other two.", "In each of those, force constants were calculated for the guest and its first neighbours, and for any far-moved or spin-bearing atoms and their neighbours, by moves of ±0.02 Å, with symmetry used for equivalent atoms. HSE06 and PBEsol take the change from the small supercell to the large one from r²SCAN. Further out, to about 8 Å, the change in the force constants comes from the defect's strain and the pure crystal's third-order constants.", "Each phonon's rate of scattering is the T-matrix's, which holds to all orders for one defect in an endless crystal (after Mingo and others, 2010). It's averaged over the defect's orientations, multiplied by the concentration, and added to the phonon's other rates. A rate that is given for a frequency is a weighted mean over the phonons within about 12% of it, each scaled to it as the fourth power (or within about 20% and as the square, for the pure crystal's). So near a sharp resonance it can be far from the rate at that very frequency. Mass and bonds interfere, so their separate parts don't add up to the whole. A resonance here is a frequency at which one scattering channel's phase shift rises through an odd multiple of π/2, where that channel scatters as strongly as it can. It may be sharp or very broad, and is counted only if the shift goes on by at least 0.1π before it falls back. The shifts are found with the crystal's spectrum smoothed over about 0.2% of its highest frequency, so a resonance that needs a sharper feature of that spectrum, such as a flat band's edge, isn't counted. In 200 tests on coarser grids of frequencies and wavevectors, 96% gave the same result within 3%. In the others the lowest resonance moved by up to 60%, or was found on only one grid.", "The pure crystal was relaxed in each method, at 0 K and with no thermal expansion. HSE06's was relaxed in r²SCAN with the hybrid's change in the forces and stress added, as found in a supercell of 64 atoms.", "Its harmonic force constants come from moving each atom by ±0.02 Å, in r²SCAN in a supercell of 216 atoms. HSE06's and PBEsol's are those, plus the method's own difference from r²SCAN in 64 atoms. Each supercell has one k-point, away from Γ, and a cutoff of 420 eV. The dipoles' long-range part has VASP's Born charges in PBEsol, and the electronic permittivity in r²SCAN from our DFT code. It's multiplied by 1.01 in HSE06 and 0.92 in PBEsol, as fitted to their distant force constants.", "Its third- and fourth-order constants were fitted to the forces in small, randomly shaken supercells, in r²SCAN and in PBEsol. HSE06 has no fit of its own. It takes r²SCAN's, with the third order multiplied by 0.98, the ratio of the two methods' cubic forces in one shaken supercell.", "The conductivity is the lattice's alone, with three-phonon, four-phonon and natural isotope scattering, and is a mean over directions unless one is named. Relaxation times were summed over a mesh of 29,791 wavevectors, except in the three lowest branches, which our own script summed over 6,000 distinct ones that crowd towards Γ. There the three- and four-phonon rates are interpolated, with the three-phonon ones near Γ calculated on meshes two and four times as fine. For longer waves than were calculated, both are taken to fall as the square of the frequency. What the full solution of the Boltzmann equation adds to the relaxation times' result was taken from a mesh of 9,261 wavevectors, and the tunnelling between branches was added."], "known_error": "This method missed our pass mark against measurements at 300 K. For 11 impurities that give few free carriers, r²SCAN's added thermal resistivity is typically off by a factor of 1.6, either way, where the mark was 1.5. The worst three are off by 2.5 to 3, and the conductivity itself typically by 22%. Of 21 pairs of their samples that differ clearly, 15 are in the right order. A twelfth impurity gave no result. No oxide or interstitial is in that check. It's much worse for dopants that give free carriers. For five in Si, 3C-SiC and GaN, the measured added resistivity is typically four times r²SCAN's, and can be far more, probably because the carriers' own scattering is left out. So these values aren't those of a crystal with that many free carriers. The change in the force constants is cut off beyond the nearest atoms, in every method alike. Against r²SCAN's own forces for a frozen sound wave, on ten dopants, that put the bonds' part of the scattering off by about 10% in the middle of the acoustic band, and by a typical factor of 1.5 (2.7 at worst) at the lowest frequencies tested, either way. Against published calculations of 12 defects, r²SCAN's added resistivity is within 40% for nine. For three shallow dopants it's about two to four times smaller than theirs, which we haven't explained."}, "results": {"r²SCAN": {"mean_conductivity_at_300_K_without_free_carriers_W_per_m_K": {"pure": 50.4, "1e17 per cm³": 50.3, "1e18 per cm³": 50.1, "1e19 per cm³": 48.3, "1e20 per cm³": 37.2, "1e21 per cm³": 16.0}, "defects_per_cm3_that_lower_it_by": {"a tenth": 2.8e+19, "half": 3.5e+20}, "with_1e20_defects_per_cm3": {"fall_at_300_K_percent": 26, "added_thermal_resistivity_at_300_K_m_K_per_kW": 7.0, "conductivity_at_300_K_with_part_of_the_scattering_W_per_m_K": {"the change of the bonds alone, as if the guest had no mass": 37.2}, "other_conductivities_W_per_m_K": {"at 200 K": {"pure": 81.8, "with_defects": 51.3}, "at 400 K": {"pure": 36.0, "with_defects": 28.9}, "at 600 K": {"pure": 22.3, "with_defects": 19.4}, "with boundaries that limit free paths to 20 nm, at 300 K": {"pure": 19.7, "with_defects": 16.1}, "with boundaries that limit free paths to 100 nm, at 300 K": {"pure": 32.9, "with_defects": 24.5}, "with boundaries that limit free paths to 1000 nm, at 300 K": {"pure": 44.2, "with_defects": 32.0}}, "below_which_half_of_the_heat_is_carried_by_relaxation_times_at_300_K": {"frequency_THz": {"pure": 6.9}, "free_path_nm": {"pure": 33}}, "mean_scattering_rates_of_phonons_at_300_K_per_ns": {"2 THz": {"by_the_defects": 8.4, "by_their_bonds_alone": 8.4, "in_the_pure_crystal": 55}, "3 THz": {"by_the_defects": 51, "by_their_bonds_alone": 51, "in_the_pure_crystal": 140}, "4 THz": {"by_the_defects": 150, "by_their_bonds_alone": 150, "in_the_pure_crystal": 300}, "6 THz": {"by_the_defects": 300, "by_their_bonds_alone": 290, "in_the_pure_crystal": 330}, "8 THz": {"by_the_defects": 150, "by_their_bonds_alone": 150, "in_the_pure_crystal": 370}, "12 THz": {"by_the_defects": 150, "by_their_bonds_alone": 150, "in_the_pure_crystal": 540}}}, "lowest_resonance": {"frequency_THz": 6.5}, "the_guest's_neighbours": [{"to": "4 Mg", "distance_Å": 1.76, "stretching_constant_eV_per_Å2": 4.6}, {"to": "4 O", "distance_Å": 2.08, "stretching_constant_eV_per_Å2": 5.1}], "principal_stiffnesses_against_moving_that_atom_alone_eV_per_Å2": {"H": [11.0, 11.0, 11.0]}}, "HSE06": {"mean_conductivity_at_300_K_without_free_carriers_W_per_m_K": {"pure": 51.2, "1e17 per cm³": 51.2, "1e18 per cm³": 51.0, "1e19 per cm³": 49.1, "1e20 per cm³": 37.7, "1e21 per cm³": 16.2}, "defects_per_cm3_that_lower_it_by": {"a tenth": 2.7e+19, "half": 3.5e+20}, "with_1e20_defects_per_cm3": {"fall_at_300_K_percent": 26, "added_thermal_resistivity_at_300_K_m_K_per_kW": 7.0, "conductivity_at_300_K_with_part_of_the_scattering_W_per_m_K": {"the change of the bonds alone, as if the guest had no mass": 37.8}, "other_conductivities_W_per_m_K": {"at 200 K": {"pure": 83.3, "with_defects": 52.1}, "at 400 K": {"pure": 36.7, "with_defects": 29.4}, "at 600 K": {"pure": 22.6, "with_defects": 19.7}, "with boundaries that limit free paths to 20 nm, at 300 K": {"pure": 19.8, "with_defects": 16.1}, "with boundaries that limit free paths to 100 nm, at 300 K": {"pure": 33.2, "with_defects": 24.7}, "with boundaries that limit free paths to 1000 nm, at 300 K": {"pure": 44.8, "with_defects": 32.3}}, "below_which_half_of_the_heat_is_carried_by_relaxation_times_at_300_K": {"frequency_THz": {"pure": 6.8}, "free_path_nm": {"pure": 34}}, "mean_scattering_rates_of_phonons_at_300_K_per_ns": {"2 THz": {"by_the_defects": 8.2, "by_their_bonds_alone": 8.2, "in_the_pure_crystal": 53}, "3 THz": {"by_the_defects": 49, "by_their_bonds_alone": 49, "in_the_pure_crystal": 130}, "4 THz": {"by_the_defects": 140, "by_their_bonds_alone": 140, "in_the_pure_crystal": 290}, "6 THz": {"by_the_defects": 310, "by_their_bonds_alone": 300, "in_the_pure_crystal": 330}, "8 THz": {"by_the_defects": 140, "by_their_bonds_alone": 140, "in_the_pure_crystal": 370}, "12 THz": {"by_the_defects": 150, "by_their_bonds_alone": 150, "in_the_pure_crystal": 540}}}, "lowest_resonance": {"frequency_THz": 6.4}, "the_guest's_neighbours": [{"to": "4 Mg", "distance_Å": 1.76, "stretching_constant_eV_per_Å2": 4.6}, {"to": "4 O", "distance_Å": 2.08, "stretching_constant_eV_per_Å2": 5.2}], "principal_stiffnesses_against_moving_that_atom_alone_eV_per_Å2": {"H": [10.7, 10.7, 10.7]}}, "PBEsol": {"mean_conductivity_at_300_K_without_free_carriers_W_per_m_K": {"pure": 50.5, "1e17 per cm³": 50.5, "1e18 per cm³": 50.3, "1e19 per cm³": 48.5, "1e20 per cm³": 37.3, "1e21 per cm³": 16.0}, "defects_per_cm3_that_lower_it_by": {"a tenth": 2.8e+19, "half": 3.5e+20}, "with_1e20_defects_per_cm3": {"fall_at_300_K_percent": 26, "added_thermal_resistivity_at_300_K_m_K_per_kW": 7.0, "conductivity_at_300_K_with_part_of_the_scattering_W_per_m_K": {"the change of the bonds alone, as if the guest had no mass": 37.3}, "other_conductivities_W_per_m_K": {"at 200 K": {"pure": 81.1, "with_defects": 51.1}, "at 400 K": {"pure": 36.2, "with_defects": 29.0}, "at 600 K": {"pure": 22.3, "with_defects": 19.4}, "with boundaries that limit free paths to 20 nm, at 300 K": {"pure": 20.0, "with_defects": 16.3}, "with boundaries that limit free paths to 100 nm, at 300 K": {"pure": 33.5, "with_defects": 25.0}, "with boundaries that limit free paths to 1000 nm, at 300 K": {"pure": 44.8, "with_defects": 32.4}}, "below_which_half_of_the_heat_is_carried_by_relaxation_times_at_300_K": {"frequency_THz": {"pure": 6.9}, "free_path_nm": {"pure": 30}}, "mean_scattering_rates_of_phonons_at_300_K_per_ns": {"2 THz": {"by_the_defects": 8.0, "by_their_bonds_alone": 8.0, "in_the_pure_crystal": 55}, "3 THz": {"by_the_defects": 48, "by_their_bonds_alone": 48, "in_the_pure_crystal": 150}, "4 THz": {"by_the_defects": 130, "by_their_bonds_alone": 130, "in_the_pure_crystal": 290}, "6 THz": {"by_the_defects": 290, "by_their_bonds_alone": 280, "in_the_pure_crystal": 310}, "8 THz": {"by_the_defects": 130, "by_their_bonds_alone": 130, "in_the_pure_crystal": 350}, "12 THz": {"by_the_defects": 150, "by_their_bonds_alone": 150, "in_the_pure_crystal": 550}}}, "lowest_resonance": {"frequency_THz": 6.4}, "the_guest's_neighbours": [{"to": "4 Mg", "distance_Å": 1.77, "stretching_constant_eV_per_Å2": 4.5}, {"to": "4 O", "distance_Å": 2.08, "stretching_constant_eV_per_Å2": 4.6}], "principal_stiffnesses_against_moving_that_atom_alone_eV_per_Å2": {"H": [10.0, 10.0, 10.0]}}}, "agreement": "At 300 K, 1e20 of these defects per cm³ lower the mean conductivity by 26% in r²SCAN, 26% in HSE06 and 26% in PBEsol. So the methods agree closely on the added resistivity, whose largest value is 1.01 times the smallest. The lowest resonance is at 6.5 THz in r²SCAN, 6.4 THz in HSE06 and 6.4 THz in PBEsol.", "structure": {"host": {"cell_in_Å": {"r²SCAN": {"a": 4.193}, "HSE06": {"a": 4.197}, "PBEsol": {"a": 4.208}}, "sites_in_r²SCAN": [["Mg", "4a", 0.0, 0.0, 0.0], ["O", "4b", 0.5, 0.5, 0.5]], "starting_structure": "a measured one from the Crystallography Open Database"}, "the_guest's_place_in_r²SCAN_as_fractions_of_the_cell": [0.25, 0.75, 0.75], "nearby_atoms_in_r²SCAN_in_Å_from_the_guest_with_x_along_a_and_y_in_the_plane_of_a_and_b": [["H", 0.0, 0.0, 0.0], ["Mg", -1.02, 1.02, 1.02], ["Mg", 1.02, -1.02, 1.02], ["Mg", -1.02, -1.02, -1.02], ["Mg", 1.02, 1.02, -1.02], ["O", 1.2, 1.2, 1.2], ["O", -1.2, -1.2, 1.2], ["O", -1.2, 1.2, -1.2], ["O", 1.2, -1.2, -1.2]]}, "notes": {"on all the methods": ["These values are for this defect alone, spread at random, with no clusters or precipitates. The higher concentrations may be far more than the crystal can dissolve.", "A charged defect comes with free carriers or with other defects that balance its charge, and their own scattering is left out, as is any heat that carriers conduct. For a shallow dopant, the free carriers can scatter more than the dopant does.", "The charge's pull on the ions is included only within the supercell. In 16 tests in r²SCAN, carrying it on to 11 Å by Coulomb's law typically raised the added resistivity by about 10% (from −4 to +21%), so it's probably a little low here, unless other charges screen that pull. The rates at the lowest frequencies typically rose by half, and at most nearly threefold, while some others fell. In 56 more tests it moved the lowest resonance by over 10% in about a tenth, and at most by a factor of two.", "Spin–orbit coupling is left out.", "In r²SCAN, the added resistivity at 1e20 per cm³ changes by 0.71% without the finest mesh of wavevectors, by relaxation times.", "The pure crystal's own force constants and scattering rates were calculated once beforehand, in 138 core-hours, which the runs below leave out.", "VASP prints its BRMIX warning once in a charged cell's first, rough run, since that starts from neutral atoms' density. That one is harmless."]}, "run_times": ["r²SCAN relaxation in VASP, 2 runs (65 to 217 atoms): 320 to 1,228 s each on 32 vCPUs (AMD EPYC).", "r²SCAN relaxation in VASP (65 atoms): 39 s on 16 vCPUs (AMD EPYC).", "r²SCAN force constants in VASP (65 atoms): 401 s on 16 vCPUs (AMD EPYC).", "the change in the force constants, and the supercell's stability, 4 runs: 1 to 2 s each on 4 vCPUs (AMD EPYC, Intel Xeon).", "r²SCAN force constants in VASP, 2 runs (217 atoms): 1,284 to 2,204 s each on 32 vCPUs (AMD EPYC, Intel Xeon).", "the T-matrix, and the Boltzmann equation in phono3py, 3 runs: 305 to 469 s each on 16 vCPUs (AMD EPYC, Intel Xeon).", "the scattering's phase shifts, for any resonances, 3 runs: 112 to 126 s each on 16 vCPUs (AMD EPYC).", "HSE06 relaxation in VASP (65 atoms): 173 s on 16 vCPUs (AMD EPYC).", "HSE06 force constants in VASP (65 atoms): 970 s on 16 vCPUs (Intel Xeon).", "PBEsol relaxation in VASP (65 atoms): 40 s on 16 vCPUs (AMD EPYC).", "PBEsol force constants in VASP (65 atoms): 145 s on 16 vCPUs (Intel Xeon)."]}